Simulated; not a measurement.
{"formula": "Y3Pt4Ge4", "space_group": "Immm", "property": "electric field gradients and quadrupole couplings", "method": {"name": "r²SCAN", "program": "dft", "known_error": "These runs use's own PAW data, which differ from the ground state's."}, "notes": ["The gradients are for atoms at rest. Vzz is the tensor's principal value of largest size. A coupling is the size of eQVzz/h, for the isotope's tabulated quadrupole moment Q (Stone, IAEA, INDC(NDS)-0833, 2021). A site's number counts its element's sites in the structure's order.", "Spin–orbit coupling is left out, which can move the gradients at and beside Pt. In our tests it moved some heavy elements' by next to nothing, and Bi's in Bi₂Se₃ by over half.", "We haven't compared a gradient at Pt with measurement, so the known error doesn't cover it."], "caution": "Some of these results are doubtful; see the notes after them.", "values": {"sites": {"Y1": {"Vzz_1e21_V_per_m2": 2.0, "asymmetry": 0.08}, "Y2": {"Vzz_1e21_V_per_m2": 0.23, "asymmetry": 0.68}, "Pt": {"Vzz_1e21_V_per_m2": -13.6, "asymmetry": 0.12, "Vzz_axis": "at 33° to its shortest bond (to Ge)"}, "Ge1": {"Vzz_1e21_V_per_m2": 10.7, "asymmetry": 0.48, "isotope": "73Ge", "quadrupole_coupling_size_MHz": 50.9, "highest_NQR_line_MHz": 8.33}, "Ge2": {"Vzz_1e21_V_per_m2": 3.69, "asymmetry": 0.96, "isotope": "73Ge", "quadrupole_coupling_size_MHz": 17.5, "highest_NQR_line_MHz": 2.68}}}, "structure": {"cell": {"a": 4.179, "b": 7.081, "c": 13.822}, "sites": [["Y", "2a", 0, 0, 0], ["Y", "4j", 0.5, 0, 0.3744], ["Pt", "8l", 0, 0.2984, 0.3267], ["Ge", "4h", 0, 0.1867, 0.5], ["Ge", "4i", 0, 0, 0.2204]], "relaxed_in": "r²SCAN", "starting_structure": "a calculated one from the Alexandria database"}, "ground_state": {"method": "r²SCAN", "program": "dft", "energy_above_hull_meV_per_atom": 46, "magnetic_order": "none"}, "notes_on_the_results": {"notes": ["Among the atoms of Pt, Vzz lies along 2 different directions.", "By Löwdin's projections in the DFT code, Pt's d orbitals hold 8.99 electrons, and dxy + dx²−y² − (dxz + dyz)/2 − dz² is 0.00, with z along the axis of Vzz. These counts move charge from anions to cations, so they compare only between sites with like neighbours, and to about 0.03 electron. A positive imbalance makes Vzz more positive, but uneven p orbitals, which aren't counted, often outweigh it.", "The gradient at Pt is what is left of large parts that cancel.", "At Y1, Y2, Ge1 and Ge2, a coarser mesh of k-points may change the gradient by up to a quarter, or by 0.04 × 10²¹ V/m² where it is small.", "Where the asymmetry is near 1, Vzz's sign and axis say little."]}, "run_times": {"this_property": ["r²SCAN single point with electric field gradients (11 atoms, 1,024 k-points): 2.1 min on 4 vCPUs (Intel Xeon).", "r²SCAN single point with electric field gradients on a coarser k-mesh as a check (11 atoms, 432 k-points): 33 s on 4 vCPUs (Intel Xeon).", "r²SCAN single point (11 atoms, 432 k-points): 42 s on 4 vCPUs (AMD EPYC).", "Together these used 13 vCPU-minutes."]}}